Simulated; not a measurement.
{"property": "how strain changes a hop's barrier", "host": "anatase TiO2", "formula": "TiO2", "defect": "an interstitial Mg", "symbol": "Mg_i", "method": "Plane-wave PAW DFT, in a supercell of 162 sites with one k-point away from Γ, Gaussian smearing of 0.01 eV and no symmetry, at 0 K and without vibrations, dispersion or spin–orbit coupling. The starts are the lowest form and the highest saddle of the lowest path for long-range travel that a search with elastic bands had found in r²SCAN, without strain and with an older build. r²SCAN relaxed the atoms to 0.005 eV/Å without strain, and to 0.01 at each strain of the series. The saddle, to twice those forces, came from a minimum-mode search that tested its curvature and order once but not its ends, and was mostly followed by relaxations across that mode and our own Newton steps along it. HSE06 and PBEsol each moved the atoms again, without strain. Each method has its own lattice and elastic constants, and its cutoff's middle is 570 eV in r²SCAN, 510 eV in HSE06 and 510 eV in PBEsol. Each relaxed cell was searched for lower electronic states. A strained one starts from the unstrained structure and magnetic order, so another form may come lower under strain. Dipoles come from the stress less the perfect supercell's, averaged over the defect's own symmetry. Charged formation energies have Kumagai and Oba's correction, with r²SCAN's static permittivity and its slope in the strain. Their dipoles take the band edge's own slope, in place of the program's estimated offset. A barrier is a plain difference of energies.", "known_error": "This kind missed its check against measurements. The main methods missed five measured migration volumes, all small, by 93% of their mean size on average. Only one was in a host with a gap, germanium, where r²SCAN has the right sign but over twice the size. No saddle's anisotropy was checked. A migration volume can depend on the supercell's size, mostly in oxides and Ge. In r²SCAN a larger supercell changed 13 of 77 migration volumes by over 10% and 0.5 Å³, with a median of 19% among those. Ten of them were among the 32 in oxides, and two among the five in Ge.", "definitions": "Strain and stress are positive in tension. The conventional cell's a lies along x and its b in the plane of x and y, and tensors are listed as xx, yy, zz, yz, xz and xy. The elastic dipole is minus the formation energy's slope in the strain, with the atoms' chemical potentials fixed. The relaxation volume is that energy's slope in the pressure, where 1 Å³ is 6.24 meV/GPa. It's the crystal's change of volume at a fixed number of sites. An atom's listed neighbours are only its nearest, and may leave out bonds that are over about a tenth longer. A charged defect's values depend on where its electrons go, and have the Fermi level tied to the valence band's top unless they name the conduction band. Where a strain splits either edge, dipoles and slopes take its mean. The barrier is the saddle's energy over the lowest form's, which needn't lie beside it, and leaves out the defect's formation. The migration dipole is the saddle's less the mean over the lowest form's orientations, and a positive migration volume means that pressure raises the barrier. Under biaxial strain the crystal is a film on the named plane with a free face, and under uniaxial stress a bar along the named direction with free sides, both by linear elasticity. Slopes are for the printed orientation under each equivalent plane or direction. The series takes at each sign the one that lowers the energy most, as if the defect could turn, and does so for the form and the saddle separately, so it gives the easiest copy of this hop, which needn't be enough for long-range travel. The barrier's slopes hold only while a strain splits the lowest form's orientations by less than kT.", "notes": ["This host's static permittivity grows quickly under tension, and its inverse is extrapolated linearly, so charged states' values there are less sure.", "This charge needn't be the stable one at a given Fermi level."], "host_crystal": {"space_group": "I4_1/amd", "a_b_c_Å": {"r²SCAN": [3.777, 3.777, 9.581], "HSE06": [3.759, 3.759, 9.586], "PBEsol": [3.77, 3.77, 9.553]}, "volume_per_atom_Å3": {"r²SCAN": 11.39, "HSE06": 11.29, "PBEsol": 11.31}, "bulk_modulus_GPa": {"r²SCAN": 189, "HSE06": 201, "PBEsol": 181}, "elastic_constants_in_r²SCAN_GPa": {"C11": 363, "C12": 159, "C13": 152, "C33": 209, "C44": 51, "C66": 65}, "band_gap_eV": {"r²SCAN": 2.52, "HSE06": 3.71, "PBEsol": 2.1}, "gap_under_pressure_meV_per_GPa": {"r²SCAN": -3.4, "HSE06": -1.3, "PBEsol": -7.5}}, "lowest_form": {"charge": 2, "net_spin_μB": 0, "structure_in_r²SCAN": {"point_group_within_0.1_Å": "mm2", "in_words": "One Mg lies between the sites, with 4 O at 1.93 to 1.96 Å and 1 O at 2.12 Å.", "nearest_atoms_Å": ["Mg 0.00 0.00 0.00", "O 1.93 0.00 -0.09", "O -1.93 0.00 -0.09", "O 0.00 -1.77 -0.85", "O 0.00 1.77 -0.84", "O 0.00 0.01 2.12"]}, "Bader_charges_and_volumes_in_r²SCAN": "Mg +1.74 e and 4.4 Å³; the perfect host's O -1.19 e and 13.6 Å³; the perfect host's Ti +2.37 e and 6.9 Å³", "elastic_dipole_eV": {"r²SCAN": [18.0, 9.7, 5.9, 0.0, 0.0, 0.0], "HSE06": [17.9, 10.1, 6.0, 0.0, 0.0, 0.0], "PBEsol": [17.8, 9.2, 6.1, 0.0, 0.0, 0.0]}, "relaxation_volume_Å3": {"r²SCAN": 7.3, "HSE06": 7.2, "PBEsol": 7.4}, "relaxation_volume_with_the_Fermi_level_at_the_conduction_band_Å3": {"r²SCAN": 6.2, "HSE06": 6.8, "PBEsol": 4.9}}, "saddle": {"charge": 2, "net_spin_μB": 0, "structure_in_r²SCAN": {"point_group_within_0.1_Å": "m", "in_words": "One Mg lies between the sites, with 4 O at 1.91 to 1.99 Å, 1 O at 2.29 Å and 4 Ti at 2.65 to 2.68 Å.", "nearest_atoms_Å": ["Mg 0.00 0.00 0.00", "O 0.00 -1.28 1.43", "O 0.00 0.75 -1.79", "O 1.79 0.65 0.57", "O -1.79 0.65 0.57", "O 1.72 -1.20 -0.93", "Ti 2.07 0.72 -1.49", "Ti -2.08 0.72 -1.49", "Ti 2.06 -1.33 1.09", "Ti -2.05 -1.34 1.08"]}, "Bader_charges_and_volumes_in_r²SCAN": "Mg +1.74 e and 4.4 Å³", "elastic_dipole_eV": {"r²SCAN": [21.0, 5.8, 9.8, -0.9, 0.0, 0.0], "HSE06": [21.4, 6.5, 9.8, -1.0, 0.0, 0.0], "PBEsol": [20.4, 5.5, 10.0, -0.9, 0.0, 0.0]}, "relaxation_volume_Å3": {"r²SCAN": 9.3, "HSE06": 9.1, "PBEsol": 9.6}, "relaxation_volume_with_the_Fermi_level_at_the_conduction_band_Å3": {"r²SCAN": 8.2, "HSE06": 8.7, "PBEsol": 7.2}}, "hop": {"largest_moves_between_its_ends": "Mg by (0.0, -1.9, -1.4) Å", "barrier_eV": {"r²SCAN": 0.64, "HSE06": 0.63, "PBEsol": 0.58}, "migration_dipole_eV": {"r²SCAN": [7.2, -8.1, 3.8, -0.9, 0.0, 0.0], "HSE06": [7.4, -7.5, 3.8, -1.0, 0.0, 0.0], "PBEsol": [6.9, -8.0, 3.9, -0.9, 0.0, 0.0]}, "migration_volume_Å3": {"r²SCAN": 2.0, "HSE06": 1.9, "PBEsol": 2.3}, "slopes_of_the_barrier": {"meV_per_%_of_biaxial_strain": {"(0 0 1)": {"r²SCAN": 65, "HSE06": 55, "PBEsol": 70}}, "meV_per_%_of_strain_under_uniaxial_stress": {"[1 0 0]": {"r²SCAN": -64, "HSE06": -68, "PBEsol": -58}, "[0 1 0]": {"r²SCAN": 117, "HSE06": 112, "PBEsol": 116}}}, "classical_rates_with_an_assumed_prefactor_of_1e13_per_s": {"at_400_°C": {"log10_of_hops_per_s": {"r²SCAN": 8.2, "HSE06": 8.3, "PBEsol": 8.6}, "factor_at_1_GPa_of_pressure": {"r²SCAN": 0.81, "HSE06": 0.82, "PBEsol": 0.78}, "range_of_the_methods_in_decades": 0.4}}}, "agreement_of_the_methods": "Each of the defect's volumes and slopes has 3 methods. Of the 8 that aren't close to zero, they agree on every sign, and their range is a median 16% of the largest size.", "series_in_r²SCAN": {"hydrostatic_pressure": {"volume_change_%": [-1.5, 0.0, 1.5], "pressure_GPa": [2.9, 0.0, -2.78], "lowest_form": {"mean_distance_from_Mg_to_its_5_nearest_O_Å": [1.97, 1.978, 1.985]}, "saddle": {"mean_distance_from_Mg_to_its_4_nearest_O_Å": [1.95, 1.957, 1.964]}, "barrier_eV": [0.671, 0.636, 0.601]}, "biaxial_strain_on_(0 0 1)": {"strain_%": [-2.0, -1.0, 0.0, 1.0, 2.0], "stress_GPa": [-5.89, -2.97, 0.0, 3.04, 6.17], "volume_change_per_unit_strain": 0.54, "lowest_form": {"mean_distance_from_Mg_to_its_5_nearest_O_Å": [1.964, 1.972, 1.978, 1.982, 1.985]}, "saddle": {"mean_distance_from_Mg_to_its_4_nearest_O_Å": [1.962, 1.957, 1.957, 1.959, 1.967]}, "barrier_eV": [0.506, 0.572, 0.636, 0.704, 0.777]}, "uniaxial_stress_along_[1 0 0]_unless_another_is_named": {"strain_%": [-1.0, 0.0, 1.0], "stress_GPa": [-2.46, 0.0, 2.42], "volume_change_per_unit_strain": 0.22, "lowest_form": {"direction": ["[0 1 0]", null, "[1 0 0]"], "mean_distance_from_Mg_to_its_5_nearest_O_Å": [1.979, 1.978, 1.981]}, "saddle": {"direction": ["[0 1 0]", null, "[1 0 0]"], "mean_distance_from_Mg_to_its_4_nearest_O_Å": [1.961, 1.957, 1.961]}, "barrier_eV": [0.569, 0.636, 0.628]}}, "run_times": ["r²SCAN relaxation and search for lower states of the perfect supercell, in the DFT code (162 atoms): 199 s on 8 vCPUs (AMD EPYC).", "r²SCAN relaxation and search for lower states, in the DFT code (163 atoms): 485 s on 8 vCPUs (AMD EPYC 9755).", "r²SCAN relaxations and searches for lower states under strain of the perfect supercell, in the DFT code, 4 runs (162 atoms): 384 to 749 s each on 8 vCPUs (AMD EPYC).", "r²SCAN relaxations and searches for lower states under strain, in the DFT code (163 atoms): 3,466 s on 8 vCPUs (AMD EPYC 9755).", "r²SCAN saddle search and search for lower states, in the DFT code (163 atoms): 1,684 s on 8 vCPUs (AMD EPYC 9755).", "r²SCAN saddle searches and searches for lower states under strain, in the DFT code (163 atoms): 3,579 s on 8 vCPUs (Intel Xeon).", "HSE06 relaxation and search for lower states of the perfect supercell, in the DFT code (162 atoms): 39 s on one H200.", "HSE06 relaxation and search for lower states, in the DFT code (163 atoms): 4,175 s on 16 vCPUs (Intel Xeon).", "HSE06 saddle search and search for lower states, in the DFT code (163 atoms): 3,559 s on 16 vCPUs (Intel Xeon).", "PBEsol relaxation and search for lower states of the perfect supercell, in the DFT code (162 atoms): 100 s on 8 vCPUs (AMD EPYC).", "PBEsol relaxation and search for lower states, in the DFT code (163 atoms): 145 s on 8 vCPUs (Intel Xeon).", "PBEsol saddle search and search for lower states, in the DFT code (163 atoms): 355 s on 8 vCPUs (Intel Xeon)."]}